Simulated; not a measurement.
{"formula": "PtSbSe", "space_group": "P3m1", "property": "plasma frequency and Fermi velocity", "method": {"name": "r²SCAN", "program": "The DFT code and BoltzTraP2 26.3.1", "known_error": "In our tests on 28 metals, its plasma frequencies missed the measured ones by 13% in the median and were mostly too high, most of all in the magnets Fe and FeSn, at 1.7 and 2.6 times the measured."}, "notes": ["BoltzTraP2 interpolated the bands from 375 irreducible k-points. The sums over the Fermi surface are at 300 K, without spin–orbit coupling. The plasma frequency is Drude's, unscreened. All electrons are taken to have one mean free path λ, which isn't calculated. Correlations that make electrons heavier are left out."], "caution": "The crystal's structure or ground state is in some doubt; see the notes after the results.", "structure": {"cell": {"a": 3.916, "c": 4.981}, "sites": [["Pt", "1a", 0, 0, 0], ["Sb", "1b", "1/3", "2/3", 0.2707], ["Se", "1c", "2/3", "1/3", 0.7356]], "relaxed_in": "r²SCAN", "starting_structure": "a calculated one from the Alexandria database"}, "values": {"plasma_frequency_eV": 5.56, "rms_fermi_velocity_1e5_m_per_s": 7.98, "resistivity_times_mean_free_path_1e-16_ohm_m2": 14.1, "lowest_plasma_frequency_eV": 4.89, "highest_plasma_frequency_eV": 5.86, "resistivity_times_mean_free_path_along_best_axis_1e-16_ohm_m2": 12.8, "resistivity_times_mean_free_path_along_worst_axis_1e-16_ohm_m2": 17.8}, "ground_state": {"method": "r²SCAN", "program": "dft", "energy_above_hull_meV_per_atom": 104, "magnetic_order": "none"}, "notes_on_the_results": {"notes": ["The plasma frequency is 5.86 eV in the ab plane and 4.89 along c, with a root mean square of 5.56. On their own k-mesh, these sums have 0.41 states per eV and atom at the Fermi level.", "The resistivity times λ is 12.8 × 10⁻¹⁶ Ω m² in the ab plane and 17.8 along c, with a harmonic mean of 14.1.", "The remaining notes are on the crystal's structure and ground state.", "Another structure of this formula, one from the Materials Project in space group P2_13, lies 82 meV per atom below the crystal."]}, "run_times": {"this_property": ["r²SCAN single point with band energies, 3 runs (3 atoms, 800 k-points): from 15 s (bands at 131 k-points) to 23 s (bands at 320 k-points) on 4 vCPUs (Intel Xeon), summing to 58 s.", "BoltzTraP2, band interpolation and Boltzmann transport, 2 runs (3 atoms, 3 bands): 6 s (131 irreducible k-points) and 9 s (375 irreducible k-points) on 4 vCPUs (AMD EPYC).", "Together these used 4.9 vCPU-minutes."]}}